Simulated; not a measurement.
{"formula": "NH4V(HPO3)2", "space_group": "Cmc2_1", "property": "dielectric response", "method": {"name": "r²SCAN+U+rVV10 (U = 1 eV on V) finite displacements for the vibrations and the Born charges, by forces and Berry phases, and HSE06 perturbation theory for the electronic permittivity, at 0 K, in its magnetic order and averaged over that order's domains", "program": "dft", "known_error": "In our tests of this method on magnetic insulators in which HSE06 gave a value, most of them with a U, the electronic permittivity was typically 5% from the measured one (12 crystals, whose mean errors reached 10%), and the static one typically 7% (15, many measured at room temperature, whose mean errors reached 21%), but no tested crystal was molecular or hydrogen-bonded or was made of layers or chains."}, "notes": ["Perturbation theory here doesn't take r²SCAN with spin, so the electronic permittivity is HSE06's, on the same structure.", "Harmonic stretches of bonds to H lie several per cent above the real ones.", "Any group that turns in the real crystal, and would add to the static permittivity, is held here in one orientation.", "The indices and the reflectance, at normal incidence, hold well below the gap and above the vibrations, and the polarisability is by Clausius and Mossotti's relation. A single permittivity is a mean over directions, and the single index and the reflectance follow from the mean electronic permittivity. The principal indices are listed lowest first, and the birefringence is their spread.", "Tensors have x along a and y in the plane of a and b, and a Born tensor is that of the atom at its site's listed position, with a row for each direction of the field. An element's sites are numbered in the structure's order.", "The listed frequencies are harmonic, at Γ and transverse, with each degenerate set given once. Stability away from Γ wasn't calculated.", "The static permittivity is for a cell that keeps its shape, so it leaves out any part from a piezoelectric strain.", "The remaining notes are on the crystal's structure and ground state.", "In our tests on oxides, the gap in r²SCAN with a U missed measured ones by 0.5 eV on average, and was about as often too wide as too narrow.", "r²SCAN+U+rVV10 can choose the wrong magnetic order, or give one to a crystal that really has none.", "With a U, an order of the d orbitals can distort a crystal far more than it really does."], "structure": {"cell": {"a": 5.306, "b": 9.335, "c": 12.364}, "sites": [["N", "4a", 0, 0.1719, 0], ["H", "4a", 0, 0.0973, 0.0619], ["H", "4a", 0, 0.1712, 0.5501], ["H", "4a", 0, 0.2706, 0.0347], ["H", "4a", 0, 0.5, 0.2339], ["H", "8b", 0.1602, 0.1617, 0.9538], ["V", "4a", 0, 0.1702, 0.2916], ["P", "4a", 0, 0.1625, 0.663], ["P", "4a", 0, 0.4963, 0.8465], ["O", "4a", 0, 0.0024, 0.6875], ["O", "4a", 0, 0.3495, 0.3904], ["O", "8b", 0.2373, 0.4173, 0.8846], ["O", "8b", 0.2381, 0.2387, 0.7002]], "relaxed_in": "r²SCAN+U+rVV10 (U = 1 eV on V)", "starting_structure": "a calculated one from the Materials Cloud three-dimensional crystals database, as copied in the data set Massive Atomic Diversity"}, "values": {"static_permittivity": 6.7, "electronic_permittivity": 2.78, "ionic_permittivity": 3.92, "refractive_index": 1.67, "principal_refractive_indices": [1.588, 1.682, 1.729], "birefringence": 0.14, "reflectance_below_the_gap": 0.063, "electronic_polarisability_Å3_per_formula_unit": 13.6, "static_permittivity_tensor": [[8.53, 0, 0], [0, 6.62, 0], [0, 0, 4.96]], "electronic_permittivity_tensor": [[2.99, 0, 0], [0, 2.83, 0], [0, 0, 2.52]], "born_charges_e": [{"site": "N", "mean": -0.66, "tensor": [[-0.68, 0, 0], [0, -0.51, 0.15], [0, 0.18, -0.78]]}, {"site": "H1", "mean": 0.57, "tensor": [[0.21, 0, 0], [0, 0.59, -0.39], [0, -0.4, 0.91]]}, {"site": "H2", "mean": -0.23, "tensor": [[-0.27, 0, 0], [0, -0.26, 0], [0, 0, -0.16]]}, {"site": "H3", "mean": 0.39, "tensor": [[0.36, 0, 0], [0, 0.31, -0.02], [0, -0.02, 0.52]]}, {"site": "H4", "mean": -0.2, "tensor": [[-0.22, 0, 0], [0, -0.21, -0.02], [0, 0.02, -0.19]]}, {"site": "H5", "mean": 0.51, "tensor": [[0.73, -0.03, -0.27], [-0.07, 0.36, 0.04], [-0.32, 0.05, 0.44]]}, {"site": "V", "mean": 3.76, "tensor": [[4.69, 0, 0], [0, 3.91, -0.36], [0, -0.31, 2.69]]}, {"site": "P1", "mean": 3.39, "tensor": [[4.12, 0, 0], [0, 3.97, 0.14], [0, 0.31, 2.07]]}, {"site": "P2", "mean": 3.14, "tensor": [[4.11, 0, 0], [0, 3.87, -0.12], [0, 0.25, 1.45]]}, {"site": "O1", "mean": -1.84, "tensor": [[-1.09, 0, 0], [0, -3.06, 0.58], [0, 0.27, -1.37]]}, {"site": "O2", "mean": -1.81, "tensor": [[-1.49, 0, 0], [0, -2.74, 0.08], [0, 0.09, -1.21]]}, {"site": "O3", "mean": -1.83, "tensor": [[-2.76, 0.92, 0.09], [0.81, -1.64, -0.03], [0.17, -0.15, -1.1]]}, {"site": "O4", "mean": -1.93, "tensor": [[-2.84, -0.93, -0.91], [-0.85, -1.66, -0.51], [-0.63, -0.45, -1.3]]}], "infrared_active_frequencies_cm-1": [52, 71, 83, 100, 112, 133, 155, 181, 188, 192, 212, 227, 240, 243, 259, 261, 262, 275, 278, 281, 289, 291, 291, 331, 333, 345, 356, 363, 404, 453, 455, 455, 490, 490, 514, 536, 561, 664, 695, 998, 999, 1001, 1013, 1015, 1028, 1031, 1032, 1033, 1034, 1037, 1070, 1081, 1081, 1101, 1107, 1418, 1420, 1473, 1482, 1485, 1712, 1721, 1722, 2518, 2519, 2542, 2544, 3174, 3186, 3296, 3309, 3312, 3534, 3535], "permittivity_that_each_adds": [0.01, 0.19, 0.0, 0.02, 0.0, 0.1, 0.3, 0.02, 0.05, 0.17, 0.07, 0.25, 0.03, 0.03, 0.05, 0.01, 0.01, 0.0, 0.0, 0.04, 0.0, 0.07, 0.0, 0.71, 0.0, 0.87, 0.07, 0.01, 0.0, 0.01, 0.0, 0.0, 0.0, 0.0, 0.02, 0.09, 0.0, 0.07, 0.0, 0.0, 0.0, 0.02, 0.01, 0.0, 0.05, 0.0, 0.06, 0.16, 0.0, 0.13, 0.02, 0.01, 0.08, 0.01, 0.04, 0.0, 0.01, 0.01, 0.0, 0.01, 0.0, 0.0, 0.0, 0.0, 0.0, 0.0, 0.0, 0.01, 0.0, 0.01, 0.0, 0.01, 0.0, 0.0], "other_optical_frequencies_cm-1": [50, 72, 91, 154, 181, 227, 278, 289, 342, 410, 452, 513, 1003, 1028, 1029, 1083, 1485, 1712, 3312], "highest_polar_longitudinal_frequency_cm-1": 3537}, "ground_state": {"method": "r²SCAN+U+rVV10", "program": "dft", "energy_above_hull_meV_per_atom": 0, "magnetic_order": "antiferromagnetic"}, "notes_on_the_results": {"notes": ["Light that passes straight through the layers has indices of 1.682 and 1.729, which differ by 0.046.", "For a field straight across the layers the static permittivity is 4.96. Of the 3.92 that the ions add to the mean permittivity, 0.87 comes from the vibration at 345 cm⁻¹ (kinetic energy 58% O and 40% V) and 0.71 from that at 331 cm⁻¹ (53% O and 46% V). The lowest vibration that adds 0.1 or more is at 71 cm⁻¹ (99% O), and adds 0.19. The polar vibrations' mean frequency, weighted by what each adds and taken over inverse squares, is 209 cm⁻¹.", "The lowest optical vibration's kinetic energy is 47% O, 27% P and 24% V, and the highest one's 93% H.", "A comparison in PBEsol, with a U of 2.4 eV on V, without dispersion forces, on the crystal relaxed again, gave no result. One of its runs stopped before its end. That relaxation, and any run in PBEsol with phonons or Berry phases, count in this record's times, but not in its values.", "The remaining notes are on the crystal's structure and ground state.", "The crystal's relaxation began in space group P6_3mc with 32 atoms in the primitive cell, and didn't keep that symmetry."]}, "run_times": {"this_property": ["r²SCAN+U+rVV10 finite-difference Γ-point phonons with their ground state (64 atoms, 36 k-points, spin-polarised): 64 min on 16 vCPUs (AMD EPYC).", "r²SCAN+U+rVV10 single point with Berry-phase polarisation, 97 runs (64 atoms, 72 k-points, spin-polarised): 32 s to 6.2 min each on 16 vCPUs, summing to 5.3 h.", "HSE06 single point (64 atoms, 8 k-points, spin-polarised): 43 min on 16 vCPUs (Intel Xeon).", "HSE06 DFPT permittivity and Born charges with their ground state (64 atoms, 8 k-points, further k-points of its own for the field's response, spin-polarised): 19 min on 32 vCPUs (Intel Xeon).", "PBEsol+U single point, 2 runs (64 atoms, 16 k-points, spin-polarised): 19 to 20 s each on 16 vCPUs (AMD EPYC).", "PBEsol+U search for the lowest filling of the orbitals (64 atoms, 4 k-points, spin-polarised, light settings): 83 s on 4 vCPUs (AMD EPYC).", "PBEsol+U relaxation, 2 runs (64 atoms, spin-polarised): 54 s (60 k-points, 2 steps) and 2.5 min (16 k-points, 19 steps) on 16 vCPUs (AMD EPYC).", "PBEsol+U single point with band energies, 2 runs (64 atoms, 60 k-points, spin-polarised): 59 s (bands at 16 k-points) and 99 s (bands at 57 k-points) on 16 vCPUs (AMD EPYC).", "PBEsol+U DFPT Γ-point phonons, permittivity and Born charges with their ground state, unfinished (64 atoms, 36 k-points, spin-polarised): 3.9 h on 16 vCPUs (Intel Xeon).", "Together these used 188 vCPU-hours."]}}